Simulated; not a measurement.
{"formula": "Y2WO4(TeO3)2", "space_group": "C2/c", "property": "electric field gradients and quadrupole couplings", "method": {"name": "r²SCAN", "program": "dft", "known_error": "In our tests on 74 crystals, 83 quadrupole couplings of various elements lay typically 10% from the measured ones, and within 25% four times in five, though small ones can be far off."}, "notes": ["The gradients are for atoms at rest. Vzz is the tensor's principal value of largest size. A coupling is the size of eQVzz/h, for the isotope's tabulated quadrupole moment Q (Stone, IAEA, INDC(NDS)-0833, 2021). A site's number counts its element's sites in the structure's order.", "Spin–orbit coupling is left out, which can move the gradients at and beside W and Te. In our tests it moved some heavy elements' by next to nothing, and Bi's in Bi₂Se₃ by over half.", "We haven't compared a gradient at W with measurement, so the known error doesn't cover it.", "The remaining notes are on the crystal's structure and ground state.", "In a wide-gap oxide of Ti, V, Nb, Ta, Mo or W, the gap in r²SCAN is typically 0 to 15% below the measured edge of absorption, by our tests."], "values": {"sites": {"Y": {"Vzz_1e21_V_per_m2": -3.03, "asymmetry": 0.74}, "W": {"Vzz_1e21_V_per_m2": -44.1, "asymmetry": 0.04}, "Te": {"Vzz_1e21_V_per_m2": -44.6, "asymmetry": 0.08}, "O1": {"Vzz_1e21_V_per_m2": -4.48, "asymmetry": 0.59, "Vzz_axis": "at 77° to its shortest bond (to W)", "isotope": "17O", "quadrupole_coupling_size_MHz": 2.77, "highest_NQR_line_MHz": 0.785}, "O2": {"Vzz_1e21_V_per_m2": 10.8, "asymmetry": 0.28, "Vzz_axis": "towards a neighbouring Te", "isotope": "17O", "quadrupole_coupling_size_MHz": 6.7, "highest_NQR_line_MHz": 1.98}, "O3": {"Vzz_1e21_V_per_m2": -2.14, "asymmetry": 0.08, "Vzz_axis": "at 86° to its shortest bond (to W)", "isotope": "17O", "quadrupole_coupling_size_MHz": 1.33, "highest_NQR_line_MHz": 0.397}, "O4": {"Vzz_1e21_V_per_m2": 10.7, "asymmetry": 0.24, "Vzz_axis": "towards a neighbouring Te", "isotope": "17O", "quadrupole_coupling_size_MHz": 6.62, "highest_NQR_line_MHz": 1.96}, "O5": {"Vzz_1e21_V_per_m2": 10.1, "asymmetry": 0.22, "Vzz_axis": "towards a neighbouring Te", "isotope": "17O", "quadrupole_coupling_size_MHz": 6.24, "highest_NQR_line_MHz": 1.85}}}, "structure": {"cell": {"a": 12.526, "b": 5.43, "c": 11.728, "beta": 90.89}, "sites": [["Y", "8f", 0.0948, 0.2386, 0.4462], ["W", "4e", 0, 0.7068, 0.25], ["Te", "8f", 0.1947, 0.2502, 0.1438], ["O", "8f", 0.0127, 0.4084, 0.6031], ["O", "8f", 0.0793, 0.1098, 0.0608], ["O", "8f", 0.1056, 0.0788, 0.7834], ["O", "8f", 0.1248, 0.4099, 0.2664], ["O", "8f", 0.2226, 0.4682, 0.5497]], "relaxed_in": "r²SCAN", "starting_structure": "a guess, made by putting other elements into another crystal's structure, and relaxing or resizing it with learned potentials"}, "ground_state": {"method": "r²SCAN", "program": "dft", "energy_above_hull_meV_per_atom": 0, "magnetic_order": "none"}, "notes_on_the_results": {"notes": ["By Löwdin's projections, O2's p orbital along the axis of Vzz holds 1.48 electrons, and the two across it 1.78 each on average; O4's p orbital along the axis of Vzz holds 1.48 electrons, and the two across it 1.78 each on average; O5's p orbital along the axis of Vzz holds 1.49 electrons, and the two across it 1.78 each on average. These counts move charge from anions to cations, so they compare only between sites with like neighbours, and to about 0.03 electron. In our tests such counts followed large changes of a gradient, but not always those of about 10%."]}, "run_times": {"this_property": ["r²SCAN single point with electric field gradients (30 atoms, 108 k-points): 16 s on 16 vCPUs (AMD EPYC).", "r²SCAN single point (30 atoms, 108 k-points): 23 s on 16 vCPUs (AMD EPYC).", "Together these used 10 vCPU-minutes."]}}